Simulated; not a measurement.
{"formula": "Sc6AlTe2", "space_group": "P-62m", "property": "a calculation that gave no result", "of": {"calculation": "magnetocrystalline anisotropy", "settings": {"functional": "r2SCAN", "self-consistent": false}}, "method": {"name": "magnetocrystalline anisotropy, for the crystal as relaxed in r²SCAN", "program": "dft"}, "caution": "The crystal's structure or ground state is in some doubt; see the notes after the results.", "structure": {"cell": {"a": 7.681, "c": 4.033}, "sites": [["Sc", "3f", 0.3946, 0, 0], ["Sc", "3g", 0.7551, 0, 0.5], ["Al", "1a", 0, 0, 0], ["Te", "2d", "1/3", "2/3", 0.5]], "relaxed_in": "r²SCAN", "starting_structure": "a calculated one from the Alexandria database"}, "ground_state": {"method": "r²SCAN", "program": "dft", "energy_above_hull_meV_per_atom": 20, "magnetic_order": "ferromagnetic", "kind_of_order_is_decided_in_this_method": false}, "notes_on_the_results": {"notes": ["The anisotropy is not settled, since the spins' response to spin–orbit coupling could not be solved.", "The remaining notes are on the crystal's structure and ground state.", "The magnetic order is undecided, since the lowest states are too close to rank with confidence. DFT often gives a metal weak moments that the real one lacks, so this one's may not be real."]}, "run_times": {"this_calculation": ["r²SCAN single point with force-theorem magnetic anisotropy, stopped by an error (9 atoms, 225 k-points, spin-polarised): 39 s on 16 vCPUs (AMD EPYC)."]}}